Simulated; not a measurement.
{"formula": "Zr3Ir5", "space_group": "Cmmm", "property": "Mössbauer parameters", "of": {"nucleus": "193Ir"}, "method": {"name": "r²SCAN", "program": "dft", "known_error": "These runs use's own PAW data, which differ from the ground state's."}, "notes": ["Spin–orbit coupling is left out, which can move the gradients at and beside Ir. In our tests it moved some heavy elements' by next to nothing, and Bi's in Bi₂Se₃ by over half.", "Where the asymmetry is near 1, the signs and Vzz's axis say little."], "values": {"sites": {"Ir1": {"isomer_shift_mm_per_s": 0.37, "quadrupole_splitting_mm_per_s": 2.62, "Vzz_1e21_V_per_m2": 16.8, "asymmetry": 0.23, "Vzz_axis": "along c"}, "Ir2": {"isomer_shift_mm_per_s": 0.81, "quadrupole_splitting_mm_per_s": -2.91, "Vzz_1e21_V_per_m2": -16.7, "asymmetry": 0.91, "Vzz_axis": "at 14° to its shortest bond (to Ir)"}, "Ir3": {"isomer_shift_mm_per_s": 0.69, "quadrupole_splitting_mm_per_s": -1.15, "Vzz_1e21_V_per_m2": -6.72, "asymmetry": 0.83, "Vzz_axis": "along c"}}, "mean_isomer_shift_mm_per_s": 0.67}, "structure": {"cell": {"a": 7.512, "b": 8.376, "c": 4.238}, "sites": [["Zr", "2a", 0, 0, 0], ["Zr", "4j", 0, 0.2886, 0.5], ["Ir", "2b", 0.5, 0, 0], ["Ir", "4e", 0.25, 0.25, 0], ["Ir", "4h", 0.2242, 0, 0.5]], "relaxed_in": "r²SCAN", "starting_structure": "a calculated one from the Alexandria database"}, "ground_state": {"method": "r²SCAN", "program": "dft", "energy_above_hull_meV_per_atom": 37, "magnetic_order": "none"}, "notes_on_the_results": {"notes": ["The parameters are for atoms at rest. Velocities are for the γ ray of 73 keV. The splitting has the sign of eQVzz, for the ground level's tabulated quadrupole moment Q of +751 mb (Stone, IAEA, INDC(NDS)-0833, 2021). A site's number counts its element's sites in the structure's order.", "By Löwdin's projections in the DFT code, Ir1's d orbitals hold 7.98 electrons, and dxy + dx²−y² − (dxz + dyz)/2 − dz² is −0.03, with z along the axis of Vzz; Ir2's d orbitals hold 8.01 electrons, and dxy + dx²−y² − (dxz + dyz)/2 − dz² is +0.03, with z along the axis of Vzz; Ir3's d orbitals hold 8.01 electrons, and dxy + dx²−y² − (dxz + dyz)/2 − dz² is +0.01, with z along the axis of Vzz. These counts move charge from anions to cations, so they compare only between sites with like neighbours, and to about 0.03 electron. A positive imbalance makes Vzz more positive, but uneven p orbitals, which aren't counted, often outweigh it.", "The isomer shift is against Ir metal, from the density at the nucleus by a straight line that is fitted to the measured shifts of 7 sites. So few sites make the known error itself unsure, and five of them are complex ions, which we calculated in salts of our own choice."]}, "run_times": {"this_property": ["r²SCAN single point with electric field gradients (8 atoms, 2,904 k-points): 3.0 min on 4 vCPUs (Intel Xeon).", "r²SCAN single point with electric field gradients on a coarser k-mesh as a check (8 atoms, 1,458 k-points): 38 s on 4 vCPUs (AMD EPYC).", "r²SCAN single point (8 atoms, 686 k-points): 20 s on 4 vCPUs (AMD EPYC).", "Together these used 16 vCPU-minutes."]}}